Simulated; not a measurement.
{"formula": "La2SnAs4", "space_group": "P-4m2", "property": "relaxed structure and formation energy", "method": {"name": "r²SCAN+rVV10", "program": "dft"}, "notes": ["A learned potential took the relaxation's first steps, and DFT finished it. No distortion of lower symmetry was looked for, except any that an order of spins or orbitals brings, so the crystal may be unstable against one.", "The values with spin–orbit coupling rest on a further run, with no atom moved. All the others leave it out.", "The hull is built from a list of measured and predicted phases of these elements, in the same method. Most of those were relaxed by a learned potential and then loosely by DFT, which in a few left the potential's cell as it was.", "The states at the Fermi level are averaged over about 0.1 eV.", "A label such as As1 counts that element's sites, in the structure's order.", "Our list of phases has no other structure of this formula, so none was compared."], "values": {"formation_energy_eV_per_atom": -0.967, "energy_above_hull_meV_per_atom": 121, "cohesive_energy_eV_per_atom": 4.42, "band_gap_eV": 0.0, "states_at_fermi_level_per_eV_per_atom": 0.25, "unenhanced_sommerfeld_coefficient_mJ_per_K2_per_mol_of_atoms": 0.59, "density_g_per_cm3": 6.34, "volume_Å3_per_atom": 26.05, "magnetic_order": "none", "formation_energy_with_spin_orbit_eV_per_atom": -0.967, "band_gap_with_spin_orbit_eV": 0.0, "states_at_fermi_level_with_spin_orbit_per_eV_per_atom": 0.25, "dimensions_of_bonding": 3, "is_polar": false, "nearest_neighbours_Å": {"Sn–As": 2.82, "As–As": 2.86, "La–As": 3.11}, "neighbours": {"La": "8 As (4 at 3.11 and 4 at 3.13 Å) and 2 Sn at 3.77 Å", "Sn": "4 As at 2.82 Å and 4 La at 3.77 Å [SnAs₄ tetrahedron, angles 92 to 119°]", "As1": "4 As at 2.86 Å and 4 La at 3.13 Å", "As2": "4 As at 2.86 Å and 4 La at 3.13 Å", "As3": "2 Sn at 2.82 Å (92° apart) and 4 La at 3.11 Å"}, "lowest_mixture_of_other_formulas": [{"formula": "LaAs2", "space_group": "P2_1/c", "share_of_atoms": 0.429, "formation_energy_eV_per_atom": -1.253, "structure_is_from": "the Materials Project"}, {"formula": "LaAs", "space_group": "Fm-3m", "share_of_atoms": 0.286, "formation_energy_eV_per_atom": -1.834, "structure_is_from": "the Materials Project"}, {"formula": "SnAs", "space_group": "I4mm", "share_of_atoms": 0.286, "formation_energy_eV_per_atom": -0.094, "structure_is_by_analogy": true}], "energy_above_that_mixture_meV_per_atom": 121}, "structure": {"cell": {"a": 4.047, "c": 11.134}, "sites": [["La", "2g", 0, 0.5, 0.2856], ["Sn", "1a", 0, 0, 0], ["As", "1c", 0.5, 0.5, 0.5], ["As", "1d", 0, 0, 0.5], ["As", "2g", 0, 0.5, 0.8239]], "relaxed_in": "r²SCAN+rVV10", "before_relaxation": {"source": "a calculated one from the Alexandria database", "space_group": "P-4m2", "cell": {"a": 4.074, "c": 11.218}, "sites": [["La", "2g", 0, 0.5, 0.2852], ["Sn", "1a", 0, 0, 0], ["As", "1c", 0.5, 0.5, 0.5], ["As", "1d", 0, 0, 0.5], ["As", "2g", 0, 0.5, 0.8206]]}}, "notes_on_the_results": {"notes": ["Through its 8 As, La shares faces with 4 La, edges with 4 La and 2 Sn, and corners with 4 La and 4 Sn. Through its 4 As, Sn shares edges with 4 La, and corners with 8 La and 4 Sn (Sn–As–Sn 92°).", "The formation energy is relative to double hcp La, grey Sn and grey As.", "No moments survive from a start with parallel spins.", "Its electrons could fill whole bands, but these overlap the next by at least 1.27 eV."], "on_the_method": {"known_error": "On compounds with a large volume per atom in our tests, it missed measured formation enthalpies by 0.06 eV per atom and volumes by 1.7% on average. Its competing phases and elements may have used any of our builds. Put on one zero, their energies agreed within 0.13 meV per atom in nine of ten, but about one magnetic run in fifty ended in another state."}}, "run_times": {"relaxation_and_ground_state": ["The learned potential PET-MAD, first guess at the structure, which DFT may not use (7 atoms): 13 s on 4 vCPUs (AMD EPYC).", "r²SCAN+rVV10 single point, 4 runs (7 atoms): from 5 s (196 k-points, light settings) to 20 s (64 k-points, spin-polarised) on 4 vCPUs, summing to 44 s.", "r²SCAN+rVV10 relaxation (7 atoms, 196 k-points, 5 steps): 11 s on 4 vCPUs (AMD EPYC).", "r²SCAN+rVV10 single point with band energies (7 atoms, 256 k-points, bands at 126 k-points): 7 s on 16 vCPUs (AMD EPYC).", "r²SCAN+rVV10 single point with density of states (7 atoms, 147 k-points, 1,176-point k-mesh for the density of states): 15 s on 16 vCPUs (Intel Xeon).", "r²SCAN+rVV10+SOC single point with density of states (7 atoms, 147 k-points, 1,176-point k-mesh for the density of states): 65 s on 16 vCPUs (Intel Xeon).", "Together these used 28 vCPU-minutes."]}}